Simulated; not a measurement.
{"formula": "RbSbO(OH)4", "space_group": "P-1", "property": "electric field gradients and quadrupole couplings", "method": {"name": "r²SCAN", "program": "dft", "known_error": "In our tests on 74 crystals, 83 quadrupole couplings of various elements lay typically 10% from the measured ones, and within 25% four times in five, though small ones can be far off."}, "notes": ["The gradients are for atoms at rest. Vzz is the tensor's principal value of largest size. A coupling is the size of eQVzz/h, for the isotope's tabulated quadrupole moment Q (Stone, IAEA, INDC(NDS)-0833, 2021). A site's number counts its element's sites in the structure's order.", "Spin–orbit coupling is left out, which can move the gradients at and beside Sb. In our tests it moved some heavy elements' by next to nothing, and Bi's in Bi₂Se₃ by over half.", "Our tests had no ²H. Where water or a CH₃, NH₃ or NH₄ group turns, a measured coupling is an average, and can be far smaller.", "The remaining notes are on the crystal's structure and ground state.", "The gap in r²SCAN is typically 20 to 30% too narrow, by our tests."], "caution": "Some of these results are doubtful; see the notes after them.", "structure": {"cell": {"a": 6.266, "b": 6.4, "c": 7.376, "alpha": 93.31, "beta": 108.87, "gamma": 112.21}, "sites": [["Rb", "2i", 0.1762, 0.0269, 0.2841], ["Sb", "2i", 0.4651, 0.6447, 0.1489], ["O", "2i", 0.2217, 0.5769, 0.2788], ["O", "2i", 0.2431, 0.7418, 0.9459], ["O", "2i", 0.3053, 0.3227, 0.993], ["O", "2i", 0.3211, 0.4416, 0.6258], ["O", "2i", 0.3498, 0.034, 0.7058], ["H", "2i", 0.0759, 0.6171, 0.8761], ["H", "2i", 0.2425, 0.5178, 0.6812], ["H", "2i", 0.278, 0.5309, 0.4045], ["H", "2i", 0.3252, 0.9295, 0.7978]], "relaxed_in": "r²SCAN", "starting_structure": "a guess, made by putting other elements into another crystal's structure, and relaxing or resizing it with learned potentials"}, "values": {"sites": {"Rb": {"Vzz_1e21_V_per_m2": -1.18, "asymmetry": 0.53, "isotope": "87Rb", "quadrupole_coupling_size_MHz": 3.8, "highest_NQR_line_MHz": 1.99}, "Sb": {"Vzz_1e21_V_per_m2": 5.36, "asymmetry": 0.84, "Vzz_axis": "towards a neighbouring O", "isotope": "121Sb", "quadrupole_coupling_size_MHz": 70.4, "highest_NQR_line_MHz": 19.1}, "O1": {"Vzz_1e21_V_per_m2": -10.4, "asymmetry": 1.0, "isotope": "17O", "quadrupole_coupling_size_MHz": 6.45, "highest_NQR_line_MHz": 1.71}, "O2": {"Vzz_1e21_V_per_m2": -10.6, "asymmetry": 0.95, "isotope": "17O", "quadrupole_coupling_size_MHz": 6.54, "highest_NQR_line_MHz": 1.74}, "O3": {"Vzz_1e21_V_per_m2": -8.97, "asymmetry": 0.92, "isotope": "17O", "quadrupole_coupling_size_MHz": 5.55, "highest_NQR_line_MHz": 1.49}, "O4": {"Vzz_1e21_V_per_m2": -12.4, "asymmetry": 0.94, "isotope": "17O", "quadrupole_coupling_size_MHz": 7.67, "highest_NQR_line_MHz": 2.05}, "O5": {"Vzz_1e21_V_per_m2": -11.1, "asymmetry": 0.89, "isotope": "17O", "quadrupole_coupling_size_MHz": 6.9, "highest_NQR_line_MHz": 1.86}, "H1": {"Vzz_1e21_V_per_m2": 3.24, "asymmetry": 0.08, "isotope": "2H", "quadrupole_coupling_size_MHz": 0.224, "highest_NQR_line_MHz": 0.173}, "H2": {"Vzz_1e21_V_per_m2": 4.23, "asymmetry": 0.1, "isotope": "2H", "quadrupole_coupling_size_MHz": 0.292, "highest_NQR_line_MHz": 0.226}, "H3": {"Vzz_1e21_V_per_m2": 3.29, "asymmetry": 0.08, "isotope": "2H", "quadrupole_coupling_size_MHz": 0.228, "highest_NQR_line_MHz": 0.175}, "H4": {"Vzz_1e21_V_per_m2": 3.19, "asymmetry": 0.09, "isotope": "2H", "quadrupole_coupling_size_MHz": 0.22, "highest_NQR_line_MHz": 0.17}}}, "ground_state": {"method": "r²SCAN", "program": "dft", "energy_above_hull_meV_per_atom": 0, "magnetic_order": "none"}, "notes_on_the_results": {"notes": ["By Löwdin's projections, Sb's p orbital along the axis of Vzz holds 0.58 electrons, and the two across it 0.59 each on average. These counts move charge from anions to cations, so they compare only between sites with like neighbours, and to about 0.03 electron. In our tests an imbalance of under 0.2 electron followed the gradient poorly.", "Where the asymmetry is near 1, Vzz's sign and axis say little."]}, "run_times": {"this_property": ["r²SCAN single point with electric field gradients (22 atoms, 180 k-points): 10 s on 16 vCPUs (Intel Xeon).", "r²SCAN single point (22 atoms, 180 k-points): 21 s on 16 vCPUs (Intel Xeon).", "Together these used 8.3 vCPU-minutes."]}}